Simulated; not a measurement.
{"material": "amorphous TiO₂", "defect": "Y in place of Ti", "method": "These results are calculated by density functional theory, in the hybrid HSE06 unless a key names another functional. The film is modelled by 6 periodic cells, with no surface, which were chosen from 8 for a low energy and a wide gap. First the learned potential PET-MAD-S 1.6 quenched them from the melt at about 50 K/ps, with springs to keep hot anions from pairing. r²SCAN then aged each by keeping whichever of over 100 local disturbances lowered it, and r²SCAN+rVV10 relaxed it to zero stress. Plain r²SCAN then relaxed its atoms once more. Each site is a random Ti atom of a cell. The film only relaxes about the defect, and isn't melted or annealed with it, so an impurity that was there during growth may be bonded otherwise. Our plane-wave PAW DFT code relaxed each charge at fixed volume and spin, first in r²SCAN (500 eV) from distorted starts and from the neighbouring charges' structures, and then in HSE06 (450 eV) from the best of those, at Γ. Spin–orbit coupling and zero-point motion are left out. Charged cells have Kumagai and Oba's correction, and vertical levels that of Gake et al., both in our own code, with the film's dielectric constants from perturbation theory in r²SCAN, at Γ in one to three of its cells.", "known_error": "In our tests, mostly on vacancies, H and main-group guests in oxides and nitrides, a site's thermodynamic level in HSE06 moved by 0.05 eV in VASP at the same structures (root mean square), by 0.2 in a cell four times as large, and by 0.2 with 60% more starts, which moved a mean of six sites by 0.1. Most hardly moved, and a few by 1 eV or more. Those starts moved HSE06's vertical levels by 0.4 eV, and formation energies in both HSE06 and r²SCAN by 0.2, apart from two sites in Si₃N₄. Where we compared them, HSE06's gaps of such cells lay from about 1.5 eV under measured ones (SiO₂ and AlN) to about 1 over (Nb₂O₅), so whether a level near an edge is in a real film's gap isn't settled.", "check_against_measurements": "In HSE06, eleven vertical levels in amorphous oxides were 0.9 eV from measured absorption, photoemission and detrapping energies (root mean square), which misses our bar of 0.6, though an absorption also has the attraction that these leave out. The error in a change was 1.2 eV, against 2.1 for predicting none. HSE06's thermodynamic levels in two silicate glasses failed against redox potentials in melts: under 80% of pairs were in order, and changes were worse than predicting none. A melt compensates each charge and these cells don't, and the errors follow the defect's charge, by about 1 eV for each unit.", "definitions": "A level is the Fermi level at which two relaxed charges are equal in energy, whatever barrier lies between them. A vertical level keeps the atoms of its first charge, and has no attraction between electron and hole. Each method's edges are its own highest filled and lowest empty levels of the same cell with nothing added. They can be tail states, and they and the film's own traps can lie on the miscoordinated atoms that a fast quench leaves. U is the level at which a charge gains an electron less that at which it loses one. It is given only at sites where every carrier is on or beside the defect, and the spin on the Y changes in both steps with no bond between anions made or broken, so its mean needn't be the difference of the mean levels. A carrier counts as spread if under about half of it lies in a sphere of 15 atoms' volume. So small a cell can't hold a shallow, hydrogen-like state. A state with no unpaired electron is spin-restricted. Each method has its own state of each charge, which is the lowest that it found, except that one with a spread carrier has to be 0.7 eV lower to count, and one with a carrier trapped elsewhere 0.5 eV. Charges that weren't tried can be lower, as the film itself can trap further carriers. A bond is any contact within 0.45 Å of the covalent radii's sum that no third atom bridges at over 80°. Formation energies have the Fermi level at the method's own valence edge, and exchange atoms with hcp Y and ω-Ti. They leave out what the glass itself gained, where undoing the defect shows a gain. If the Y held all the change, its formal valence would be the charge plus 4. An atom's spin or share is that in its Voronoi cell.", "charges_tried": ["0", "−1"], "site": "5 of 6", "place_angstrom": [0.01, 1.09, 6.36], "bonds_of_the_Ti_that_was_there_in_r2scan": "O at 1.75, O at 1.94, O at 1.96, O at 2.01, O at 2.04, O at 2.28, O at 2.71 Å", "the_host_cells_atoms_by_number_of_bonds_in_r2scan": {"O": {"2": 16, "3": 49, "4": 7}, "Ti": {"5": 12, "6": 21, "7": 3}}, "structure_before_relaxing_made_from_the_r2scan_host": {"lattice_angstrom": [[10.598, 0.088, -0.123], [0.089, 10.547, -0.091], [-0.128, -0.089, 11.126]], "positions_angstrom": {"O1": [3.13, 9.48, 5.54], "O2": [3.75, 8.34, 9.42], "O3": [0.63, 1.91, 8.08], "O4": [7.34, 2.26, 3.4], "O5": [7.53, 2.37, 9.15], "O6": [6.27, 10.16, 5.37], "O7": [8.81, 9.53, 0.02], "O8": [8.12, 7.13, 4.63], "O9": [8.92, 0.26, 5.01], "O10": [9.63, 1.46, 10.42], "O11": [5.44, 4.07, 9.72], "O12": [1.95, 5.38, 2.14], "O13": [6.67, 7.08, 6.96], "O14": [5.39, 8.2, 3.67], "O15": [3.64, 4.04, 0.66], "O16": [0.79, 0.66, 3.8], "O17": [9.02, 5.43, 6.49], "O18": [6.1, 1.52, 6.97], "O19": [10.34, 7.64, 5.94], "O20": [7.91, 5.31, 10.35], "O21": [2.17, 3.1, 3.22], "O22": [5.11, 6.12, 11.08], "O23": [2.23, 6.89, 5.01], "O24": [5.13, 3.42, 3.04], "O25": [3.52, 4.98, 4.67], "O26": [7.21, 5.79, 2.03], "O27": [8.35, 9.03, 6.47], "O28": [0.64, 10.0, 6.58], "O29": [6.01, 10.56, 2.42], "O30": [3.5, 0.93, 7.66], "O31": [9.66, 4.08, 8.82], "O32": [0.9, 4.98, 6.38], "O33": [2.56, 6.31, 10.87], "O34": [4.18, 6.16, 2.51], "O35": [1.37, 2.35, 0.89], "O36": [4.38, 1.67, 1.07], "O37": [5.25, 1.43, 9.38], "O38": [9.12, 7.21, 8.45], "O39": [0.69, 5.95, 9.11], "O40": [3.6, 5.98, 8.48], "O41": [7.16, 1.04, 0.64], "O42": [3.0, 0.09, 2.86], "O43": [9.89, 7.13, 0.0], "O44": [0.43, 8.78, 4.14], "O45": [6.05, 5.76, 4.3], "O46": [0.76, 10.27, 1.14], "O47": [2.78, 3.23, 9.5], "O48": [1.81, 7.35, 7.38], "O49": [5.58, 9.85, 10.35], "O50": [8.08, 4.43, 4.51], "O51": [7.53, 10.13, 8.44], "O52": [6.28, 7.63, 9.26], "O53": [3.29, 3.84, 7.0], "O54": [4.33, 6.8, 6.23], "O55": [10.52, 4.6, 0.42], "O56": [8.95, 1.49, 7.19], "O57": [2.75, 0.55, 10.2], "O58": [6.61, 8.27, 1.22], "O59": [4.0, 8.55, 0.94], "O60": [9.91, 2.73, 2.27], "O61": [2.97, 8.24, 3.13], "O62": [1.12, 8.0, 1.58], "O63": [0.93, 8.61, 9.83], "O64": [8.27, 8.79, 3.0], "O65": [1.73, 1.91, 5.9], "O66": [6.5, 4.29, 7.0], "O67": [9.08, 0.44, 2.24], "O68": [4.9, 9.3, 7.54], "O69": [9.97, 2.68, 5.0], "O70": [6.81, 3.5, 1.24], "O71": [4.1, 1.34, 4.84], "O72": [-0.13, 4.94, 3.57], "Ti73": [7.53, 0.26, 6.55], "Ti74": [-0.62, 4.42, 5.19], "Ti75": [2.81, 5.58, 6.51], "Ti76": [0.62, 4.04, 2.14], "Ti77": [2.39, 1.54, 4.17], "Ti78": [2.83, 2.16, 11.14], "Ti79": [10.36, 1.41, 0.96], "Ti80": [6.63, 4.93, 0.08], "Ti81": [4.56, 0.14, 6.1], "Ti82": [7.0, 7.32, 3.13], "Ti83": [5.91, 1.85, 1.92], "Ti84": [4.88, 7.5, 7.9], "Ti85": [9.0, 1.65, 3.63], "Ti86": [9.2, 8.66, 4.8], "Ti87": [9.77, 5.48, 10.18], "Ti88": [9.52, 2.36, 8.8], "Ti89": [4.16, 10.36, 9.14], "Ti90": [2.43, 2.4, 7.66], "Ti91": [1.58, 8.54, 5.8], "Ti92": [3.72, 4.79, 10.17], "Ti93": [6.8, 0.66, 9.95], "Ti94": [6.84, 4.29, 3.14], "Ti95": [7.78, 9.87, 1.47], "Ti96": [1.46, 9.57, 2.8], "Ti97": [2.67, 6.98, 1.54], "Ti98": [10.57, 8.75, 0.02], "Ti99": [10.46, 6.39, 7.28], "Ti100": [7.19, 5.58, 5.88], "Ti101": [4.5, 9.42, 2.48], "Ti102": [2.07, 7.3, 9.3], "Ti103": [7.72, 8.19, 8.07], "Ti104": [3.97, 6.92, 4.31], "Ti105": [6.11, 2.94, 8.19], "Ti106": [3.55, 4.41, 2.94], "Ti107": [5.35, 7.99, 10.91], "Y108": [0.01, 1.09, 6.36]}}, "gap_in_hse06_ev": 4.22, "gap_in_r2scan_ev": 2.98, "levels": [{"charges": "0/−1", "above_valence_edge_in_hse06_ev": 1.34, "below_conduction_edge_in_hse06_ev": 2.88, "above_valence_edge_in_r2scan_ev": 0.69, "notes_on_hse06": ["Here a carrier lies mainly on the film's atoms beyond the defect's first neighbours at charge 0, in a trap that the film has anyway or that the defect made."]}], "states_in_hse06": [{"charge": "0", "unpaired_electrons": 1, "carriers": "some trapped elsewhere in the film", "lowest_of_the_charges_tried_at_fermi_levels": "below 1.34 eV", "formation_energy_in_r2scan_ev": 1.25, "bonds_of_the_added_Y": "O at 2.14, O at 2.17, O at 2.20, O at 2.27, O at 2.33, O at 2.38, O at 2.39 Å", "atoms_with_most_spin": [{"atom": "O25", "spin": 0.66, "from_the_added_atom_angstrom": 5.5, "bonds": "Ti at 1.95, Ti at 2.12, Ti at 2.17 Å"}, {"atom": "O23", "spin": 0.35, "from_the_added_atom_angstrom": 5.4, "bonds": "Ti at 1.88, Ti at 2.06, Ti at 2.11 Å"}], "other_minima": [{"uncorrected_energy_over_this_in_hse06_ev": 0.06, "unpaired_electrons": 1}, {"uncorrected_energy_over_this_in_hse06_ev": 1.06, "unpaired_electrons": 1, "carriers": "on or beside the defect"}], "unpaired_electrons_tried_in_either_method": [1], "starts": {"HSE06": 3, "r²SCAN": 11}, "largest_force_ev_per_angstrom": 0.04, "relaxed_positions_of_atoms_that_moved_over_0.15_angstrom": {"O1": [3.4, 8.87, 5.39], "O3": [0.82, 1.97, 8.17], "O6": [6.24, 10.11, 5.59], "O16": [0.93, 0.64, 3.96], "O18": [6.47, 1.79, 6.89], "O23": [2.26, 6.61, 4.85], "O28": [1.26, 9.68, 6.82], "O30": [3.57, 0.79, 7.53], "O37": [5.31, 1.41, 9.21], "O40": [3.68, 5.95, 8.65], "O42": [2.93, 0.12, 2.69], "O48": [1.83, 7.07, 7.36], "O54": [4.31, 6.64, 6.32], "O56": [9.03, 1.36, 7.35], "O65": [1.99, 2.06, 5.85], "O66": [6.45, 4.45, 7.1], "O71": [4.06, 0.97, 4.76], "Ti81": [4.4, -0.27, 6.04], "Ti91": [1.53, 8.31, 5.85], "Ti104": [4.05, 6.99, 4.42], "Ti106": [3.52, 4.41, 2.6], "Y108": [0.16, 0.89, 6.22]}}, {"charge": "−1", "unpaired_electrons": 0, "lowest_of_the_charges_tried_at_fermi_levels": "above 1.34 eV", "formation_energy_in_r2scan_ev": 1.94, "correction_included_in_hse06_ev": -0.07, "bonds_of_the_added_Y": "O at 2.12, O at 2.17, O at 2.20, O at 2.28, O at 2.33, O at 2.39, O at 2.39 Å", "unpaired_electrons_tried_in_either_method": [0], "starts": {"HSE06": 1, "r²SCAN": 8}, "largest_force_ev_per_angstrom": 0.021, "relaxed_positions_of_atoms_that_moved_over_0.15_angstrom": {"O1": [3.41, 8.93, 5.37], "O3": [0.81, 1.99, 8.18], "O6": [6.24, 10.11, 5.59], "O16": [0.93, 0.63, 3.98], "O18": [6.46, 1.78, 6.91], "O23": [2.22, 6.76, 4.86], "O28": [1.29, 9.71, 6.84], "O30": [3.58, 0.82, 7.54], "O37": [5.31, 1.43, 9.22], "O40": [3.73, 6.01, 8.72], "O42": [2.95, 0.13, 2.71], "O48": [1.83, 7.05, 7.35], "O54": [4.27, 6.63, 6.3], "O56": [9.04, 1.35, 7.35], "O65": [1.99, 2.07, 5.86], "O66": [6.47, 4.44, 7.09], "O71": [4.09, 1.02, 4.78], "Ti75": [2.75, 5.4, 6.29], "Ti81": [4.41, -0.25, 6.06], "Ti91": [1.51, 8.31, 5.86], "Ti104": [3.96, 7.05, 4.42], "Y108": [0.17, 0.88, 6.23]}}]}